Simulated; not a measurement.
{"formula": "CuCoF5", "space_group": "Immm", "property": "relaxed structure and formation energy", "method": {"name": "r²SCAN+U (U = 3 eV on Cu and 2.3 eV on Co)", "program": "dft", "known_error": "On oxides, oxysalts and halides of mono- and divalent Cu in our tests, each left out of the fit of its elements' energies, it missed measured formation enthalpies by 0.02 eV per atom on average. Its competing phases and elements may have used any of our builds. Put on one zero, their energies agreed within 0.13 meV per atom in nine of ten, but about one magnetic run in fifty ended in another state."}, "notes": ["A learned potential took the relaxation's first steps, and DFT finished it. No distortion of lower symmetry was looked for, except any that an order of spins or orbitals brings, so the crystal may be unstable against one.", "The hull is built from a list of measured and predicted phases of these elements, in the same method. Most of those were relaxed by a learned potential and then loosely by DFT, which in a few left the potential's cell as it was.", "The energies of the metals with a U, and of O₂, F₂ and Cl₂, each have a shift that is fitted to measured formation enthalpies.", "In our tests on fluorides of Cr and Co, the method favoured the metal's higher valence by about 0.2 eV per metal atom, which bears on the energy above the hull.", "A label such as F1 counts that element's sites, in the structure's order.", "The formation energy is relative to Cu's fitted energy, Co's fitted energy and F₂'s fitted energy.", "Its gap is called direct or indirect in the zone of the magnetic cell, which is twice as large as the crystal's primitive cell and folds its bands.", "In our tests on five chlorides and bromides, the gap in r²SCAN with a U was up to 1.5 eV too narrow. We have tested no fluoride, whose gap may be several eV too narrow.", "r²SCAN+U can choose the wrong magnetic order, or give one to a crystal that really has none.", "Where Cu is beyond divalent, the gap and the moments can be false: r²SCAN with a U gave both to LaCuO₃, whose films are paramagnetic metals (Wang et al., arXiv:2504.07369, 2025)."], "caution": "Some of these results are doubtful; see the notes after them.", "structure": {"cell": {"a": 3.575, "b": 6.312, "c": 8.055}, "sites": [["Cu", "2a", 0, 0, 0], ["Co", "2c", 0.5, 0.5, 0], ["F", "2b", 0, 0.5, 0.5], ["F", "4g", 0, 0.3113, 0], ["F", "4i", 0, 0, 0.2815]], "relaxed_in": "r²SCAN+U (U = 3 eV on Cu and 2.3 eV on Co)", "before_relaxation": {"source": "a calculated one from the Alexandria database", "space_group": "Immm", "cell": {"a": 3.62, "b": 6.369, "c": 8.149}, "sites": [["Cu", "2a", 0, 0, 0], ["Co", "2c", 0.5, 0.5, 0], ["F", "2b", 0, 0.5, 0.5], ["F", "4g", 0, 0.3082, 0], ["F", "4i", 0, 0, 0.2829]]}}, "values": {"formation_energy_eV_per_atom": -1.926, "energy_above_hull_meV_per_atom": 96, "band_gap_eV": 1.68, "gap_is_direct": true, "least_direct_gap_eV": 1.68, "density_g_per_cm3": 3.97, "volume_Å3_per_atom": 12.98, "magnetic_order": "antiferromagnetic", "kind_of_order_is_decided_in_this_method": true, "net_moment_μB_per_formula_unit": 0.0, "dimensions_of_bonding": 3, "is_polar": false, "nearest_neighbours_Å": {"Co–F": 1.76, "Cu–F": 1.79}, "neighbours": {"Cu": "6 F (2 at 1.79, 2 at 1.97 and 2 at 2.27 Å) [CuF₆ octahedron, uneven bonds]", "Co": "6 F (2 at 1.76 and 4 at 2.15 Å, the nearest two 180° apart)", "F1": "2 Cu at 1.79 Å (180° apart)", "F2": "1 Cu at 1.97 Å and 2 Co at 2.15 Å", "F3": "1 Co at 1.76 Å and 1 Cu at 2.27 Å (Co–F–Cu 180°)"}, "shortest_distances_of_other_pairs_Å": {"Cu–Cu": 3.57, "Co–Co": 3.57, "Cu–Co": 3.63}, "lowest_mixture_of_other_formulas": [{"formula": "CoF3", "space_group": "C2/c", "share_of_atoms": 0.571, "formation_energy_eV_per_atom": -2.131}, {"formula": "CuF2", "space_group": "P2_1/c", "share_of_atoms": 0.429, "formation_energy_eV_per_atom": -1.878, "structure_is_from": "the Materials Project"}], "energy_above_that_mixture_meV_per_atom": 96}, "notes_on_the_results": {"notes": ["Through its 6 F, Cu shares corners with 2 Cu (Cu–F–Cu 180°) and 6 Co. Through its 6 F, Co shares edges with 2 Co, and corners with 6 Cu.", "Another structure of this formula, one built by analogy with a form of AgCoF₅, in space group C2/c, lies 72 meV per atom below the crystal. That structure has a formation energy of −1.998 eV per atom and 12.2 Å³ per atom, and is listed with 14 atoms in its primitive cell. On its own mesh of k-points, that structure's gap is 2.3 eV in r²SCAN+U (a full calculation may find another magnetic order, and a gap that differs by about 1 eV).", "Occupations of the d shells' natural orbitals, out of 1 for each spin, with U = 2.3 eV on Co and 3 eV on Cu: Cu, majority 1.00, 0.99 × 3, 0.98 and minority 1.00, 0.99 × 2, 0.98, 0.21; Co, majority 1.00, 0.99 × 3, 0.98 and minority 1.00, 0.33, 0.18, 0.16, 0.11.", "The electrons with a U may settle in several states, and this is the lowest that a search found in this cell."]}, "run_times": {"relaxation_and_ground_state": ["The learned potential PET-OMat, first guess at the structure, which DFT may not use (7 atoms): 9 s on 4 vCPUs (AMD EPYC).", "r²SCAN+U single point, 20 runs: from 5 s (7 atoms, 72 k-points, light settings) to 16 s (14 atoms, 40 k-points, spin-polarised, light settings) on 4 vCPUs (AMD EPYC), summing to 3.4 min.", "r²SCAN+U single point, 4 runs (spin-polarised): from 12 s to 13 s (both of those: 28 atoms, 32 k-points, light settings) on 16 vCPUs (AMD EPYC), summing to 50 s.", "r²SCAN+U search for the lowest filling of the orbitals, 2 runs (spin-polarised, light settings): 9 s (14 atoms, 18 k-points) and 22 s (7 atoms, 32 k-points) on 4 vCPUs (AMD EPYC).", "r²SCAN+U relaxation (7 atoms, 135 k-points, spin-polarised, 6 steps): 21 s on 4 vCPUs (AMD EPYC).", "r²SCAN+U relaxation (14 atoms, 243 k-points, spin-polarised, 5 steps): 28 s on 16 vCPUs (AMD EPYC).", "r²SCAN+U single point with band energies, 2 runs (14 atoms, 243 k-points, spin-polarised): 12 s (bands at 15 k-points) and 18 s (bands at 91 k-points) on 16 vCPUs (AMD EPYC).", "Together these used 46 vCPU-minutes."]}}